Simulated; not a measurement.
{"material": "amorphous SiO₂/largely crystalline HfO₂ with an oxide layer of 50% Mo and 50% Zr", "family": "dipole layers between amorphous silica and largely crystalline hafnia", "design": {"dopant": "Zr", "codopant": "Mo", "share": 50}, "added_cations_1e14_per_cm2": {"Mo": 3.63, "Zr": 3.63}, "method": "Learned potentials made this structure. NEP89 quenched the two films, and PET-MAD relaxed them, and then, with every mass set to 25 u, melted the middle of the stack at 5000 K, held it at 3200 K for 4.5 ps, cooled it to 1400 K in 9 ps and then to 100 K, and relaxed it. r²SCAN at 500 eV (PAW, Γ point, dipole correction) then relaxed it for up to 12 steps, towards 0.12 eV/Å. Atoms tagged 0 stayed where the potentials put them, and those tagged 2 moved as one body. The undoped stacks' and crystalline oxides' values were calculated beforehand in the DFT code, with the same PAW files. A threshold shift is the vacuum step of a blank, which is the same stack with a layer of HfO₂, less this stack's.", "check_against_measurements": "This method missed its check: for six elements, differences between mean shifts were 0.32 V off, where 0.25 was allowed and predicting no change gives 0.44. That supports a large change's direction, and not its size. The other quantities are unchecked. No measured shift was compared for Mo. No measured shift was compared for Zr.", "limits": "There is no silicon channel, gate metal or fixed charge, and the layer was put at the interface by hand. The potentials have no explicit long-range electrostatics. PET-MAD's energies favour large dipoles more than r²SCAN's do, so it probably exaggerates differences between layers. The slab's free faces can set its gap. The melt's height is fixed by an assumed volume for each oxide, which the added thickness mostly repeats.", "note": "This is one small glass. Its step scatters from glass to glass by 0.6 to 1.2 V, depending on the layer, so only the mean of many is a prediction. A state's shares are as the DFT code divides it among the atoms, and another division would give other shares.", "zero_of_the_shifts": "The blank only adds HfO₂ to HfO₂, which should shift nothing, yet its vacuum step lies 0.26 ± 0.05 V from that of the stack with no layer, for an unknown cause. So the zero of these shifts is unsure by about that much, and those from the blank were mostly more negative than the measured ones. This layer's mean shift is negative from the blank and positive from the stack with no layer, so the calculation doesn't show which way it moves a threshold.", "threshold_shift_of_all_cells_V": {"mean": -0.153, "standard_error": 0.071, "cells": 123, "mean_from_the_stack_with_no_layer": 0.115}, "r2SCAN": {"vacuum_step_hafnia_less_silica_eV": -1.099, "slab_gap_eV": 2.552, "highest_filled_state_shares": {"O": 0.95, "Si": 0.0, "Hf": 0.05, "Zr": 0.0, "Mo": 0.0}, "lowest_empty_state_shares": {"O": 0.36, "Si": 0.0, "Hf": 0.04, "Zr": 0.02, "Mo": 0.58}, "threshold_shift_V": -0.289, "largest_force_left_eV_per_angstrom": 0.106, "dopants": {"Mo": {"effective_coordination_number": 4.18, "oxygen_bond_angstrom": 1.807, "share_of_its_oxygens_on_Si": 0.0, "share_of_its_oxygens_on_Hf": 0.39}, "Zr": {"effective_coordination_number": 5.31, "oxygen_bond_angstrom": 2.075, "share_of_its_oxygens_on_Si": 0.1, "share_of_its_oxygens_on_Hf": 0.5}}, "Si_O_Si_bridges": 47, "oxygens_on_one_Si": 2, "O_O_bonds": 0}, "structure_from_the_learned_potentials": {"cell_angstrom": [10.5, 10.5, 30.0], "elements": "O O O Si O O Si Si O O O O O O Si O O Si Si O O O Si O O Si Si Si Si O O O Si Si O O O O O O O O O Si O Si O O O O O O Si Si Si O Si O Si O Si O O Si O Si Si O O O O O O O Hf O O O Hf O O O Hf O O O O Hf Hf Hf O Hf Hf Hf O Hf Hf O Hf O Hf Hf O O O Hf Hf O O O O O Hf O O O Hf O O O Hf Hf O Hf O Hf Hf O O O O O O O O O Hf O O O O O O O O Zr Mo O Zr O O O O Zr Mo O Mo O O O O Mo O O O Zr O O O O O O", "tags": "0010101110110011100001100000111101010111100011001100110001111111000011002121222112111212221121211121112122122111121222122221211111122211222212121111111111111111111111111111", "positions_angstrom": [[1.993, 1.491, 8.906], [4.124, 2.274, 7.509], [1.803, 9.38, 12.258], [9.264, 4.665, 5.985], [8.645, 8.94, 10.134], [5.684, 2.677, 5.478], [4.788, 10.015, 9.591], [3.826, 4.082, 11.158], [8.192, 0.955, 10.308], [8.797, 4.752, 7.54], [7.381, 8.589, 12.478], [1.021, 5.742, 9.719], [2.145, 7.383, 7.969], [10.11, 0.345, 8.662], [6.465, 5.454, 10.576], [9.932, 8.472, 12.793], [3.568, 3.6, 9.656], [0.971, 0.713, 7.899], [4.201, 2.12, 5.904], [4.209, 0.537, 5.541], [8.827, 8.846, 5.995], [4.322, 2.847, 12.06], [8.691, 10.326, 9.262], [0.707, 1.694, 6.616], [6.186, 9.282, 5.974], [2.077, 8.446, 6.737], [9.853, 7.606, 6.304], [4.667, 9.713, 6.362], [4.9, 1.38, 11.751], [3.977, 8.249, 13.199], [7.597, 4.909, 11.599], [6.627, 4.675, 9.15], [0.854, 7.152, 8.934], [8.89, 3.973, 11.32], [7.365, 2.613, 7.609], [4.968, 5.236, 11.149], [4.688, 10.034, 7.951], [3.705, 9.15, 10.492], [1.268, 6.792, 12.186], [0.668, 8.242, 10.167], [4.061, 0.263, 12.562], [10.065, 7.369, 7.931], [2.804, 2.816, 5.33], [7.881, 3.848, 8.526], [4.727, 1.051, 10.151], [8.016, 1.285, 11.89], [1.689, 9.894, 7.341], [1.978, 3.761, 7.607], [10.261, 4.682, 11.733], [6.772, 7.011, 10.388], [3.549, 8.567, 6.061], [7.71, 10.076, 7.998], [3.412, 9.348, 12.112], [1.119, 5.438, 11.328], [2.926, 2.761, 8.476], [8.186, 3.61, 5.312], [1.425, 3.113, 6.222], [6.178, 9.464, 10.185], [8.615, 9.249, 13.386], [8.763, 0.265, 12.858], [7.253, 8.468, 10.851], [8.732, 2.678, 12.236], [6.438, 1.348, 12.21], [0.714, 8.27, 11.817], [9.304, 6.249, 5.568], [7.235, 2.443, 5.986], [7.643, 9.903, 6.387], [7.726, 0.898, 5.696], [8.876, 3.521, 9.759], [2.42, 4.593, 11.727], [0.268, 4.088, 5.652], [0.856, 7.983, 5.753], [8.233, 4.793, 24.636], [1.641, 4.876, 20.708], [1.689, 3.04, 24.26], [6.643, 2.954, 18.81], [8.231, 1.293, 24.631], [0.218, 10.041, 22.874], [9.604, 8.29, 23.161], [6.808, 1.322, 20.898], [1.594, 1.232, 20.804], [0.216, 3.042, 22.872], [5.208, 8.53, 18.833], [9.363, 6.552, 19.118], [9.336, 4.74, 21.005], [2.94, 10.048, 22.676], [4.101, 8.378, 21.004], [1.69, 10.041, 24.262], [1.69, 6.539, 24.255], [6.94, 6.54, 24.263], [1.199, 2.978, 19.075], [2.642, 3.014, 20.59], [4.356, 8.293, 23.158], [2.716, 9.985, 20.523], [2.984, 8.293, 24.628], [7.854, 9.944, 20.532], [7.927, 6.515, 20.528], [9.234, 8.272, 21.062], [6.936, 3.04, 24.26], [1.485, 8.229, 20.873], [7.925, 3.055, 20.591], [0.146, 4.771, 19.327], [0.541, 1.292, 24.688], [0.028, 4.68, 17.233], [2.984, 4.79, 24.626], [9.604, 1.291, 23.16], [0.094, 1.302, 19.265], [5.793, 8.294, 24.688], [5.466, 3.04, 22.87], [4.149, 10.343, 19.009], [9.326, 1.217, 20.862], [9.171, 3.128, 18.986], [5.361, 1.375, 19.482], [2.942, 6.542, 22.672], [4.674, 4.672, 17.204], [5.468, 6.542, 22.874], [4.351, 1.29, 23.16], [0.543, 4.794, 24.686], [1.297, 6.461, 18.744], [8.192, 10.041, 22.677], [6.939, 10.041, 24.26], [9.602, 4.791, 23.161], [8.234, 8.291, 24.634], [5.282, 4.696, 19.3], [0.543, 8.288, 24.686], [2.832, 6.652, 20.457], [0.083, 8.23, 19.418], [1.188, 10.08, 18.988], [6.726, 8.165, 20.328], [4.097, 1.294, 21.079], [6.78, 4.776, 20.738], [8.19, 6.541, 22.678], [0.218, 6.54, 22.866], [5.792, 4.791, 24.685], [6.609, 10.294, 18.878], [2.933, 8.388, 18.788], [4.355, 4.791, 23.156], [5.79, 1.29, 24.686], [2.937, 3.036, 22.673], [2.982, 1.292, 24.636], [4.098, 4.794, 20.996], [8.188, 3.044, 22.676], [6.805, 8.245, 17.41], [5.47, 10.042, 22.867], [4.191, 8.514, 16.644], [8.167, 2.632, 17.156], [2.286, 8.954, 17.158], [2.157, 3.381, 16.221], [8.071, 9.942, 16.984], [2.129, 7.46, 15.801], [8.834, 6.88, 16.245], [0.397, 8.453, 17.259], [0.453, 5.387, 14.774], [4.06, 7.353, 14.949], [0.518, 3.637, 15.201], [6.877, 5.952, 18.519], [7.21, 6.328, 16.722], [9.485, 1.056, 17.477], [3.702, 5.327, 14.638], [7.455, 4.573, 16.442], [4.463, 6.548, 19.157], [3.863, 3.96, 15.813], [9.409, 2.925, 15.473], [4.072, 2.987, 19.138], [7.082, 1.094, 16.588], [0.344, 6.486, 16.559], [5.975, 6.676, 15.455], [8.433, 9.312, 15.001], [9.054, 9.581, 18.939], [4.793, 2.701, 15.2], [1.047, 2.878, 13.804], [2.348, 0.013, 16.54]]}, "structure_after_r2SCAN": {"cell_angstrom": [10.5, 10.5, 30.0], "elements": "O O O Si O O Si Si O O O O O O Si O O Si Si O O O Si O O Si Si Si Si O O O Si Si O O O O O O O O O Si O Si O O O O O O Si Si Si O Si O Si O Si O O Si O Si Si O O O O O O O Hf O O O Hf O O O Hf O O O O Hf Hf Hf O Hf Hf Hf O Hf Hf O Hf O Hf Hf O O O Hf Hf O O O O O Hf O O O Hf O O O Hf Hf O Hf O Hf Hf O O O O O O O O O Hf O O O O O O O O Zr Mo O Zr O O O O Zr Mo O Mo O O O O Mo O O O Zr O O O O O O", "tags": "0010101110110011100001100000111101010111100011001100110001111111000011002121222112111212221121211121112122122111121222122221211111122211222212121111111111111111111111111111", "positions_angstrom": [[1.993, 1.491, 8.906], [4.124, 2.274, 7.509], [1.894, 9.319, 12.287], [9.264, 4.665, 5.985], [8.648, 8.864, 10.033], [5.684, 2.677, 5.478], [4.787, 10.016, 9.561], [3.788, 4.044, 11.151], [8.212, 0.894, 10.315], [8.797, 4.752, 7.54], [7.374, 8.432, 12.308], [0.969, 5.734, 9.699], [2.145, 7.383, 7.969], [10.11, 0.345, 8.662], [6.416, 5.4, 10.54], [9.961, 8.443, 12.557], [3.599, 3.598, 9.633], [0.971, 0.713, 7.899], [4.201, 2.12, 5.904], [4.209, 0.537, 5.541], [8.827, 8.846, 5.995], [4.232, 2.78, 12.046], [8.705, 10.298, 9.243], [0.707, 1.694, 6.616], [6.186, 9.282, 5.974], [2.077, 8.446, 6.737], [9.853, 7.606, 6.304], [4.667, 9.713, 6.362], [4.901, 1.346, 11.735], [4.135, 8.052, 12.913], [7.534, 4.859, 11.583], [6.584, 4.604, 9.135], [0.854, 7.152, 8.934], [8.85, 3.948, 11.316], [7.365, 2.613, 7.609], [4.934, 5.2, 11.159], [4.688, 10.034, 7.951], [3.683, 9.15, 10.407], [1.326, 6.765, 12.127], [0.753, 8.28, 10.116], [4.149, 0.163, 12.54], [10.065, 7.369, 7.931], [2.804, 2.816, 5.33], [7.881, 3.848, 8.526], [4.739, 1.04, 10.136], [8.012, 1.247, 11.88], [1.689, 9.894, 7.341], [1.978, 3.761, 7.607], [10.188, 4.725, 11.708], [6.734, 6.936, 10.237], [3.549, 8.567, 6.061], [7.71, 10.076, 7.998], [3.492, 9.269, 12.04], [1.08, 5.41, 11.298], [2.926, 2.761, 8.476], [8.186, 3.61, 5.312], [1.425, 3.113, 6.222], [6.169, 9.427, 10.129], [8.613, 9.081, 13.163], [8.661, 0.166, 12.859], [7.238, 8.383, 10.693], [8.752, 2.634, 12.221], [6.441, 1.405, 12.156], [0.818, 8.252, 11.744], [9.304, 6.249, 5.568], [7.235, 2.443, 5.986], [7.643, 9.903, 6.387], [7.726, 0.898, 5.696], [8.86, 3.499, 9.758], [2.354, 4.518, 11.666], [0.268, 4.088, 5.652], [0.856, 7.983, 5.753], [8.437, 4.139, 24.006], [1.855, 4.213, 20.094], [1.892, 2.386, 23.63], [6.867, 2.356, 18.242], [8.434, 0.64, 24.002], [0.421, 9.387, 22.245], [9.807, 7.636, 22.531], [7.011, 0.671, 20.269], [1.79, 0.552, 20.155], [0.419, 2.388, 22.243], [5.387, 7.858, 18.274], [9.597, 5.928, 18.458], [9.544, 4.112, 20.364], [3.144, 9.394, 22.047], [4.337, 7.745, 20.38], [1.893, 9.387, 23.632], [1.893, 5.886, 23.626], [7.144, 5.887, 23.634], [1.42, 2.318, 18.455], [2.864, 2.355, 19.956], [4.559, 7.639, 22.528], [2.952, 9.341, 19.9], [3.187, 7.639, 23.998], [8.05, 9.29, 19.972], [8.134, 5.844, 19.878], [9.444, 7.604, 20.437], [7.14, 2.386, 23.631], [1.691, 7.614, 20.269], [8.137, 2.418, 19.981], [0.381, 4.123, 18.714], [0.744, 0.638, 24.058], [0.349, 4.053, 16.627], [3.188, 4.136, 23.996], [9.807, 0.637, 22.531], [0.286, 0.656, 18.649], [5.996, 7.641, 24.058], [5.669, 2.386, 22.24], [4.364, 9.711, 18.376], [9.538, 0.621, 20.265], [9.403, 2.51, 18.372], [5.579, 0.741, 18.84], [3.146, 5.889, 22.042], [4.808, 4.107, 16.633], [5.672, 5.889, 22.244], [4.554, 0.636, 22.531], [0.746, 4.14, 24.056], [1.532, 5.835, 18.179], [8.395, 9.387, 22.047], [7.142, 9.387, 23.63], [9.805, 4.138, 22.531], [8.438, 7.637, 24.004], [5.518, 4.053, 18.699], [0.746, 7.634, 24.057], [3.03, 5.998, 19.834], [0.29, 7.59, 18.834], [1.488, 9.448, 18.271], [6.956, 7.524, 19.748], [4.306, 0.648, 20.437], [6.978, 4.128, 20.181], [8.394, 5.887, 22.048], [0.422, 5.886, 22.236], [5.995, 4.137, 24.055], [6.829, 9.626, 18.284], [3.157, 7.726, 18.243], [4.558, 4.137, 22.526], [5.993, 0.636, 24.057], [3.14, 2.383, 22.043], [3.186, 0.639, 24.006], [4.298, 4.128, 20.367], [8.391, 2.391, 22.046], [7.089, 7.532, 16.936], [5.674, 9.388, 22.238], [4.482, 7.959, 16.19], [8.392, 2.129, 16.545], [2.475, 8.399, 16.649], [2.482, 2.668, 15.439], [8.218, 9.477, 16.603], [2.416, 6.877, 15.34], [9.111, 6.236, 15.573], [0.602, 7.832, 16.677], [0.819, 4.78, 14.202], [4.334, 6.888, 14.488], [0.815, 3.009, 14.531], [7.133, 5.273, 17.964], [7.486, 5.791, 16.14], [9.686, 0.472, 16.862], [4.005, 4.855, 14.071], [7.658, 4.003, 15.869], [4.686, 5.9, 18.571], [4.159, 3.421, 15.159], [9.724, 2.332, 14.92], [4.294, 2.34, 18.507], [7.228, 0.625, 16.127], [0.614, 5.868, 15.978], [6.244, 6.136, 14.888], [8.478, 8.839, 14.731], [9.357, 9.076, 18.437], [5.266, 2.271, 14.631], [1.172, 2.298, 13.055], [2.59, -0.631, 15.846]]}, "run_times": ["melt and quench of 2 cells with the learned potential PET-MAD, 64 runs (172 atoms): 2,144 to 6,633 s each on 4 vCPUs (AMD EPYC, Intel Xeon).", "r²SCAN relaxation, 127 runs (172 atoms): 118 to 975 s each on 16 vCPUs (AMD EPYC, Intel Xeon).", "HSE06 single point, 4 runs (172 atoms): 532 to 841 s each on 16 vCPUs (AMD EPYC)."]}